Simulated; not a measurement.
{"material": "amorphous La₂Si₂O₇", "defect": "Al in place of La", "method": "These results are calculated by density functional theory, in the hybrid HSE06 unless a key names another functional. The film is modelled by 6 periodic cells, with no surface, which were chosen from 8 for a low energy, a wide gap and few dangling bonds. First the learned potential PET-MAD-S 1.6 quenched them from the melt at about 70 K/ps, with springs to keep hot anions from pairing. r²SCAN then aged each by keeping whichever of over 100 local disturbances lowered it, and r²SCAN+rVV10 relaxed it to zero stress. Plain r²SCAN then relaxed its atoms once more. Each site is a random La atom of a cell. The film only relaxes about the defect, and isn't melted or annealed with it, so an impurity that was there during growth may be bonded otherwise. Our plane-wave PAW DFT code relaxed each charge at fixed volume and spin, first in r²SCAN (500 eV) from distorted starts and from the neighbouring charges' structures, and then in HSE06 (450 eV) from the best of those, at Γ. Spin–orbit coupling and zero-point motion are left out. Charged cells have Kumagai and Oba's correction, and vertical levels that of Gake et al., both in our own code, with the film's dielectric constants from perturbation theory in r²SCAN, at Γ in one to three of its cells.", "known_error": "In our tests, mostly on vacancies, H and main-group guests in oxides and nitrides, a site's thermodynamic level in HSE06 moved by 0.05 eV in VASP at the same structures (root mean square), by 0.2 in a cell four times as large, and by 0.2 with 60% more starts, which moved a mean of six sites by 0.1. Most hardly moved, and a few by 1 eV or more. Those starts moved HSE06's vertical levels by 0.4 eV, and formation energies in both HSE06 and r²SCAN by 0.2, apart from two sites in Si₃N₄. Where we compared them, HSE06's gaps of such cells lay from about 1.5 eV under measured ones (SiO₂ and AlN) to about 1 over (Nb₂O₅), so whether a level near an edge is in a real film's gap isn't settled.", "check_against_measurements": "In HSE06, eleven vertical levels in amorphous oxides were 0.9 eV from measured absorption, photoemission and detrapping energies (root mean square), which misses our bar of 0.6, though an absorption also has the attraction that these leave out. The error in a change was 1.2 eV, against 2.1 for predicting none. HSE06's thermodynamic levels in two silicate glasses failed against redox potentials in melts: under 80% of pairs were in order, and changes were worse than predicting none. A melt compensates each charge and these cells don't, and the errors follow the defect's charge, by about 1 eV for each unit.", "definitions": "A level is the Fermi level at which two relaxed charges are equal in energy, whatever barrier lies between them. A vertical level keeps the atoms of its first charge, and has no attraction between electron and hole. Each method's edges are its own highest filled and lowest empty levels of the same cell with nothing added. They can be tail states, and they and the film's own traps can lie on the miscoordinated atoms that a fast quench leaves. U is the level at which a charge gains an electron less that at which it loses one. It is given only at sites where every carrier is on or beside the defect, and the spin on the Al changes in both steps with no bond between anions made or broken, so its mean needn't be the difference of the mean levels. A carrier counts as spread if under about half of it lies in a sphere of 15 atoms' volume. So small a cell can't hold a shallow, hydrogen-like state. A state with no unpaired electron is spin-restricted. Each method has its own state of each charge, which is the lowest that it found, except that one with a spread carrier has to be 0.7 eV lower to count, and one with a carrier trapped elsewhere 0.5 eV. Charges that weren't tried can be lower, as the film itself can trap further carriers. A bond is any contact within 0.45 Å of the covalent radii's sum that no third atom bridges at over 80°. Formation energies have the Fermi level at the method's own valence edge, and exchange atoms with fcc Al and double hcp La. They leave out what the glass itself gained, where undoing the defect shows a gain. If the Al held all the change, its formal valence would be the charge plus 3. An atom's spin or share is that in its Voronoi cell.", "charges_tried": ["+1", "0", "−1"], "site": "4 of 6", "place_angstrom": [10.77, 10.12, 4.49], "bonds_of_the_La_that_was_there_in_r2scan": "O at 2.17, O at 2.26, O at 2.43, O at 2.68, O at 2.73, O at 2.74, O at 2.77 Å", "the_host_cells_atoms_by_number_of_bonds_in_r2scan": {"La": {"7": 9, "8": 11}, "O": {"2": 6, "3": 37, "4": 27}, "Si": {"4": 20}}, "structure_before_relaxing_made_from_the_r2scan_host": {"lattice_angstrom": [[11.594, 0.433, 0.045], [0.423, 11.785, 0.27], [0.039, 0.266, 11.547]], "positions_angstrom": {"La1": [11.69, 1.93, 10.13], "La2": [5.4, 6.69, 3.81], "La3": [5.54, 3.78, 9.03], "La4": [1.68, 7.11, 2.46], "La5": [2.42, 5.55, 10.55], "La6": [8.14, 5.8, 6.64], "La7": [7.86, 1.91, 0.59], "La8": [6.94, 9.87, 1.71], "La9": [2.31, 8.51, 5.87], "La10": [8.22, 9.17, 9.61], "La11": [11.23, 7.42, 8.13], "La12": [4.3, 11.31, -0.35], "La13": [8.88, 5.69, 10.52], "La14": [5.72, 9.76, 6.34], "La15": [11.24, 1.86, 6.17], "La16": [9.52, 6.13, 2.95], "La17": [7.69, 0.69, 6.08], "La18": [2.5, 3.75, 3.77], "La19": [3.79, 1.37, 6.9], "O20": [11.83, 5.57, 4.06], "O21": [1.17, 5.06, 8.59], "O22": [5.04, 6.18, 0.65], "O23": [7.42, 1.89, 9.53], "O24": [5.51, 12.78, 9.32], "O25": [6.96, 2.61, 4.5], "O26": [6.04, 2.8, 6.89], "O27": [5.96, 5.86, 8.06], "O28": [0.39, 9.15, 11.38], "O29": [3.55, 8.46, 3.29], "O30": [6.94, 7.68, 5.48], "O31": [5.33, 1.5, 0.43], "O32": [8.02, 8.3, 3.1], "O33": [1.81, 0.94, 11.66], "O34": [9.4, 1.95, 4.73], "O35": [0.67, 3.67, 10.91], "O36": [2.05, 1.39, 5.09], "O37": [5.17, 3.83, 1.8], "O38": [0.91, 8.43, 4.11], "O39": [6.08, 4.99, 5.26], "O40": [8.93, 7.01, 8.53], "O41": [1.37, 4.0, 6.07], "O42": [10.89, 7.77, 1.8], "O43": [10.59, 5.49, 6.58], "O44": [0.71, 11.15, 8.43], "O45": [10.34, 11.55, 6.72], "O46": [8.82, 4.54, 4.57], "O47": [3.11, 2.29, 1.72], "O48": [8.54, 3.02, 2.39], "O49": [0.53, 2.5, 1.81], "O50": [6.31, 8.57, 8.31], "O51": [4.29, 7.69, 7.0], "O52": [1.46, 4.9, 1.29], "O53": [5.73, 9.53, 3.85], "O54": [9.49, 2.04, 7.83], "O55": [4.49, 10.74, 1.95], "O56": [4.0, 3.8, 10.99], "O57": [3.32, 5.77, 3.69], "O58": [3.26, 3.56, 8.01], "O59": [9.45, 9.68, 0.51], "O60": [6.91, 4.52, 11.41], "O61": [11.02, 10.83, 2.35], "O62": [8.01, 4.22, 8.55], "O63": [0.96, 11.17, 5.2], "O64": [8.16, 10.04, 5.28], "O65": [7.0, 11.34, 10.95], "O66": [2.44, 0.51, 9.03], "O67": [9.53, 3.19, 10.31], "O68": [7.12, 7.39, 10.9], "O69": [3.52, 10.73, 4.56], "O70": [10.12, 7.74, 10.82], "O71": [5.87, 11.94, 6.24], "O72": [5.31, 8.88, 0.04], "O73": [7.66, 11.35, 8.43], "O74": [1.63, 0.33, 2.7], "O75": [1.45, 7.59, 9.46], "O76": [4.32, 2.97, 4.97], "O77": [2.56, 7.76, 11.76], "O78": [3.18, 10.48, 7.41], "O79": [0.26, 9.03, 6.87], "O80": [9.88, 0.77, 11.46], "O81": [1.09, 6.57, 6.18], "O82": [2.54, 9.91, 10.04], "O83": [10.27, 9.83, 8.85], "O84": [8.49, 11.58, 1.96], "O85": [7.05, 5.7, 2.22], "O86": [4.61, 7.21, 9.77], "O87": [10.37, 4.9, 1.03], "O88": [0.79, 2.45, 7.99], "O89": [9.53, 7.72, 5.08], "Si90": [0.27, 3.86, 0.87], "Si91": [10.62, 8.49, 0.39], "Si92": [7.01, 12.23, 9.6], "Si93": [9.93, 11.14, 1.26], "Si94": [1.67, 3.8, 7.73], "Si95": [8.14, 8.49, 4.73], "Si96": [11.13, 10.62, 7.77], "Si97": [1.75, 8.6, 10.66], "Si98": [2.35, 10.9, 8.71], "Si99": [4.25, 9.9, 3.3], "Si100": [8.48, 3.08, 3.99], "Si101": [5.8, 3.42, 5.39], "Si102": [5.27, 7.3, 8.23], "Si103": [6.13, 5.0, 1.11], "Si104": [5.52, 7.63, 11.11], "Si105": [1.83, 0.02, 4.26], "Si106": [8.7, 2.83, 8.96], "Si107": [11.91, 5.7, 5.68], "Si108": [1.73, 1.4, 1.53], "Si109": [4.41, 2.76, 0.8], "Al110": [10.77, 10.12, 4.49]}}, "gap_in_hse06_ev": 5.71, "gap_in_r2scan_ev": 4.49, "levels": [{"charges": "+1/0", "above_valence_edge_in_hse06_ev": 1.06, "below_conduction_edge_in_hse06_ev": 4.66, "above_valence_edge_in_r2scan_ev": 0.35, "notes_on_hse06": ["Here the spin changes on the atoms beside the Al, and hardly on the Al itself."]}, {"charges": "0/−1", "above_valence_edge_in_hse06_ev": 5.4, "below_conduction_edge_in_hse06_ev": 0.32, "above_valence_edge_in_r2scan_ev": 4.55}], "vertical_levels": [{"from_charge": "+1", "to_charge": "0", "above_valence_edge_in_hse06_ev": 3.35, "below_conduction_edge_in_hse06_ev": 2.36}, {"from_charge": "0", "to_charge": "+1", "above_valence_edge_in_hse06_ev": -0.45, "below_conduction_edge_in_hse06_ev": 6.16, "notes_on_hse06": ["Here it lies within the valence band."]}, {"from_charge": "−1", "to_charge": "0", "above_valence_edge_in_hse06_ev": 2.86, "below_conduction_edge_in_hse06_ev": 2.85}], "states_in_hse06": [{"charge": "+1", "unpaired_electrons": 1, "carriers": "on or beside the defect", "lowest_of_the_charges_tried_at_fermi_levels": "below 1.06 eV", "formation_energy_in_r2scan_ev": 1.52, "correction_included_in_hse06_ev": -0.13, "bonds_of_the_added_Al": "O at 1.74, O at 1.83, O at 1.84, O at 1.90, O at 2.00 Å", "atoms_with_most_spin": [{"atom": "O38", "spin": 0.86, "from_the_added_atom_angstrom": 1.8, "bonds": "Al at 1.83, La at 2.47, La at 2.49 Å"}], "other_minima": [{"uncorrected_energy_over_this_in_hse06_ev": 0.19, "unpaired_electrons": 1}, {"uncorrected_energy_over_this_in_hse06_ev": 1.08, "unpaired_electrons": 1}], "unpaired_electrons_tried_in_either_method": [1], "starts": {"HSE06": 4, "r²SCAN": 15}, "largest_force_ev_per_angstrom": 0.039, "relaxed_positions_of_atoms_that_moved_over_0.15_angstrom": {"La2": [5.57, 6.6, 3.92], "La11": [11.29, 7.42, 7.97], "La16": [9.45, 6.02, 2.78], "O21": [1.26, 5.13, 8.47], "O22": [4.92, 6.12, 0.44], "O28": [0.2, 9.2, 11.52], "O29": [2.93, 8.83, 3.22], "O30": [7.49, 7.73, 5.57], "O32": [8.18, 8.3, 3.19], "O34": [9.42, 2.2, 4.87], "O36": [1.94, 1.29, 5.17], "O38": [0.58, 8.58, 4.12], "O39": [6.04, 4.97, 5.42], "O40": [9.07, 6.94, 8.61], "O43": [10.57, 5.71, 6.37], "O45": [10.46, 11.33, 6.41], "O46": [8.68, 4.75, 4.58], "O48": [8.57, 3.26, 2.47], "O51": [4.35, 7.64, 6.83], "O53": [5.43, 9.07, 3.82], "O55": [4.64, 10.72, 1.99], "O57": [3.43, 5.86, 3.62], "O59": [9.53, 9.91, 1.18], "O61": [10.49, 11.15, 3.38], "O63": [1.05, 10.89, 5.09], "O64": [7.78, 10.28, 5.07], "O68": [6.98, 7.32, 10.69], "O69": [3.66, 10.85, 4.57], "O70": [9.57, 8.04, 11.23], "O75": [1.07, 7.44, 9.72], "O79": [0.55, 9.02, 7.04], "O80": [9.98, 0.94, 12.21], "O81": [1.17, 6.62, 5.95], "O82": [2.27, 9.82, 9.98], "O83": [10.21, 9.79, 8.68], "O84": [8.21, 11.77, 2.19], "O85": [6.93, 5.82, 2.09], "O86": [4.46, 7.34, 9.64], "O89": [9.97, 8.89, 5.17], "Si91": [10.45, 8.64, 0.69], "Si93": [9.8, 11.36, 1.96], "Si95": [8.41, 8.81, 4.73], "Si97": [1.5, 8.59, 10.76], "Si100": [8.45, 3.23, 4.07], "Si104": [5.43, 7.64, 10.99], "Si107": [11.95, 5.74, 5.54], "Al110": [11.06, 10.32, 4.79]}}, {"charge": "0", "unpaired_electrons": 0, "lowest_of_the_charges_tried_at_fermi_levels": "above 1.06 eV and below 5.40 eV", "formation_energy_in_r2scan_ev": 1.88, "bonds_of_the_added_Al": "O at 1.71, O at 1.73, O at 1.77, O at 1.86 Å", "unpaired_electrons_tried_in_either_method": [0], "starts": {"HSE06": 1, "r²SCAN": 15}, "largest_force_ev_per_angstrom": 0.047, "relaxed_positions_of_atoms_that_moved_over_0.15_angstrom": {"La14": [5.89, 9.73, 6.28], "O29": [3.62, 8.32, 2.99], "O30": [7.73, 7.84, 5.55], "O32": [8.25, 8.46, 3.11], "O34": [9.36, 2.21, 4.97], "O36": [1.96, 1.14, 5.15], "O38": [1.13, 8.56, 3.99], "O43": [10.51, 5.79, 6.38], "O46": [8.69, 4.74, 4.55], "O51": [4.45, 7.66, 6.86], "O53": [5.66, 9.27, 3.92], "O54": [9.77, 2.05, 8.16], "O55": [4.64, 10.71, 2.01], "O59": [9.51, 9.76, 0.65], "O61": [10.9, 10.82, 2.67], "O63": [0.76, 11.0, 4.93], "O64": [7.89, 10.41, 5.11], "O67": [9.47, 3.22, 10.5], "O69": [3.4, 10.54, 4.46], "O70": [9.97, 7.81, 10.94], "O79": [0.46, 9.07, 7.04], "O80": [10.01, 0.82, 11.74], "O89": [10.12, 9.08, 4.87], "Si93": [9.94, 11.18, 1.48], "Si95": [8.53, 8.97, 4.65], "Si99": [4.25, 9.76, 3.24], "Si100": [8.43, 3.22, 4.09], "Si105": [1.74, -0.13, 4.18], "Si106": [8.76, 2.81, 9.1], "Al110": [11.39, 10.07, 4.16]}}, {"charge": "−1", "unpaired_electrons": 1, "carriers": "on or beside the defect", "lowest_of_the_charges_tried_at_fermi_levels": "above 5.40 eV", "formation_energy_in_r2scan_ev": 6.43, "correction_included_in_hse06_ev": 0.31, "bonds_of_the_added_Al": "O at 1.74, O at 1.74, O at 1.83 Å", "atoms_with_most_spin": [{"atom": "Al110", "spin": 0.6}], "other_minima": [{"uncorrected_energy_over_this_in_hse06_ev": -0.14, "unpaired_electrons": 1, "carriers": "some trapped elsewhere in the film"}], "unpaired_electrons_tried_in_either_method": [1], "starts": {"HSE06": 2, "r²SCAN": 19}, "largest_force_ev_per_angstrom": 0.009, "relaxed_positions_of_atoms_that_moved_over_0.15_angstrom": {"La2": [5.37, 6.44, 3.75], "La14": [5.57, 9.62, 6.19], "La15": [11.2, 1.83, 6.32], "La17": [7.75, 0.31, 5.85], "O21": [1.33, 5.11, 8.53], "O29": [3.73, 8.36, 3.52], "O30": [6.74, 7.59, 5.31], "O34": [9.36, 2.03, 4.96], "O35": [0.6, 3.79, 10.84], "O36": [1.95, 1.25, 5.29], "O38": [0.92, 8.67, 3.95], "O39": [5.98, 4.85, 5.26], "O45": [10.37, 11.64, 6.93], "O47": [3.09, 2.45, 1.64], "O48": [8.62, 2.93, 2.51], "O53": [5.76, 9.93, 3.69], "O54": [9.85, 2.07, 8.26], "O55": [4.1, 10.59, 1.84], "O57": [3.23, 5.64, 3.63], "O59": [9.5, 9.75, 0.68], "O61": [11.14, 11.0, 2.41], "O63": [0.76, 11.18, 4.92], "O64": [7.94, 9.83, 5.51], "O66": [2.55, 0.4, 9.03], "O67": [9.46, 3.3, 10.51], "O69": [3.37, 10.69, 4.51], "O70": [9.98, 7.82, 10.91], "O71": [5.87, 11.78, 6.31], "O74": [1.72, 0.62, 2.77], "O75": [1.34, 7.51, 9.62], "O76": [4.28, 2.8, 4.91], "O79": [0.41, 9.05, 7.05], "O81": [0.97, 6.6, 6.06], "O89": [9.29, 7.41, 5.18], "Si101": [5.75, 3.26, 5.38], "Si106": [8.77, 2.84, 9.11], "Al110": [11.35, 10.4, 4.03]}}]}